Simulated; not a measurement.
{"material": "amorphous SiO₂/largely crystalline HfO₂ with an oxide layer of 75% V and 25% Tc", "family": "dipole layers between amorphous silica and largely crystalline hafnia", "design": {"dopant": "Tc", "codopant": "V", "share": 75}, "added_cations_1e14_per_cm2": {"Tc": 1.81, "V": 5.44}, "method": "Learned potentials made this structure. NEP89 quenched the two films, and PET-MAD relaxed them, and then, with every mass set to 25 u, melted the middle of the stack at 5000 K, held it at 3200 K for 4.5 ps, cooled it to 1400 K in 9 ps and then to 100 K, and relaxed it. r²SCAN at 500 eV (PAW, Γ point, dipole correction) then relaxed it for up to 12 steps, towards 0.12 eV/Å. Atoms tagged 0 stayed where the potentials put them, and those tagged 2 moved as one body. The undoped stacks' and crystalline oxides' values were calculated beforehand in the DFT code, with the same PAW files. A threshold shift is the vacuum step of a blank, which is the same stack with a layer of HfO₂, less this stack's. In trials with Tc alone, no chain of bonds joined the silica to the hafnia in 8 of 11 cells. The shift of such a cell is that of two separate faces with the oxide between them, and not of a bonded gate stack.", "check_against_measurements": "This method missed its check: for six elements, differences between mean shifts were 0.32 V off, where 0.25 was allowed and predicting no change gives 0.44. That supports a large change's direction, and not its size. The other quantities are unchecked. No measured shift was compared for Tc. No measured shift was compared for V.", "limits": "There is no silicon channel, gate metal or fixed charge, and the layer was put at the interface by hand. The potentials have no explicit long-range electrostatics. PET-MAD's energies favour large dipoles more than r²SCAN's do, so it probably exaggerates differences between layers. The slab's free faces can set its gap. The melt's height is fixed by an assumed volume for each oxide, which the added thickness mostly repeats.", "note": "This is one small glass. Its step scatters from glass to glass by 0.6 to 1.2 V, depending on the layer, so only the mean of many is a prediction. A state's shares are as the DFT code divides it among the atoms, and another division would give other shares.", "zero_of_the_shifts": "The blank only adds HfO₂ to HfO₂, which should shift nothing, yet its vacuum step lies 0.26 ± 0.05 V from that of the stack with no layer, for an unknown cause. So the zero of these shifts is unsure by about that much, and those from the blank were mostly more negative than the measured ones. This layer's mean shift is negative from the blank and positive from the stack with no layer, so the calculation doesn't show which way it moves a threshold.", "r2SCAN": {"vacuum_step_hafnia_less_silica_eV": -1.655, "slab_gap_eV": 2.066, "highest_filled_state_shares": {"O": 0.95, "Si": 0.0, "Hf": 0.05, "V": 0.0, "Tc": 0.0}, "lowest_empty_state_shares": {"O": 0.46, "Si": 0.0, "Hf": 0.04, "V": 0.06, "Tc": 0.44}, "threshold_shift_V": 0.24, "largest_force_left_eV_per_angstrom": 1.524, "dopants": {"Tc": {"effective_coordination_number": 3.92, "oxygen_bond_angstrom": 1.726, "share_of_its_oxygens_on_Si": 0.0, "share_of_its_oxygens_on_Hf": 0.5}, "V": {"effective_coordination_number": 3.92, "oxygen_bond_angstrom": 1.723, "share_of_its_oxygens_on_Si": 0.09, "share_of_its_oxygens_on_Hf": 0.68}}, "Si_O_Si_bridges": 47, "oxygens_on_one_Si": 2, "O_O_bonds": 0}, "structure_from_the_learned_potentials": {"cell_angstrom": [10.5, 10.5, 31.0], "elements": "O O O O O Si Si O Si Si Si O Si Si O O O Si O Si Si O O Si Si Si O O O O O Si O O O O O O O O Si O O O Si O O O O O O O O Si O O O Si Si O Si Si Si O Si O Si O O O O O Hf O O O Hf O Hf O O O O O O O Hf O O O Hf Hf O O O O Hf O O O O O O Hf Hf O Hf O Hf O O Hf O O Hf Hf O O Hf O Hf O Hf O Hf O Hf O O Hf O Hf O O Hf O O O O O O O Hf Hf O O O O V Tc O V V O O O O O O O O Tc O O O V O O O O V V O O", "tags": "101011000000111100101101001100010011001110100001010111001011010010110110211222221212112212212221212111111112222111222112211211122212121221211211111111111111111111111111111111", "positions_angstrom": [[9.996, 7.391, 10.951], [6.463, 9.793, 5.456], [10.467, 7.696, 15.76], [7.145, 3.904, 5.837], [5.831, 5.193, 12.673], [9.381, 0.762, 9.244], [5.062, 9.721, 6.294], [4.737, 3.018, 6.38], [2.286, 0.317, 6.374], [1.471, 7.931, 7.643], [6.609, 5.971, 8.73], [3.157, 4.156, 8.11], [2.216, 5.404, 11.993], [9.746, 5.883, 11.532], [1.274, 8.114, 9.218], [3.228, 4.349, 12.729], [5.326, 6.929, 8.355], [5.747, 4.28, 6.572], [2.498, 8.702, 13.925], [3.699, 2.698, 7.57], [0.389, 8.657, 10.443], [4.866, 3.57, 10.848], [3.79, 0.089, 5.738], [4.806, 3.966, 12.426], [8.681, 3.822, 6.405], [6.807, 9.943, 8.724], [8.391, 5.97, 12.433], [4.165, 8.909, 11.708], [4.597, 8.189, 6.185], [6.177, 4.528, 8.123], [0.676, 4.201, 8.749], [3.994, 2.312, 10.294], [8.748, 3.639, 8.025], [8.982, 10.395, 5.517], [2.804, 6.828, 12.373], [6.773, 5.984, 10.324], [1.889, 9.407, 7.086], [8.011, 6.479, 8.009], [9.771, 2.182, 9.94], [7.743, 0.687, 9.224], [2.14, 4.144, 9.359], [4.516, 2.015, 8.789], [5.237, 2.591, 13.214], [9.978, 0.842, 7.734], [9.97, 1.032, 6.118], [5.452, 10.163, 7.834], [8.366, 7.775, 5.694], [2.425, 2.754, 10.168], [2.732, 6.909, 7.391], [1.502, 9.049, 11.558], [0.962, 0.732, 5.51], [3.945, 0.467, 14.04], [4.076, 1.129, 11.384], [2.771, 8.417, 12.32], [9.45, 2.54, 5.758], [2.49, 1.681, 7.248], [6.459, 7.76, 12.268], [7.912, 9.303, 6.035], [5.784, 9.088, 11.632], [6.33, 9.218, 10.102], [9.066, 6.73, 6.749], [6.86, 6.22, 11.928], [4.341, 6.862, 7.046], [4.889, 5.607, 6.14], [4.868, 1.047, 12.818], [9.337, 5.275, 6.067], [9.74, 3.679, 9.298], [6.052, 10.45, 12.518], [0.046, 7.358, 7.079], [2.376, 5.353, 10.378], [9.353, 4.777, 10.41], [7.828, 9.237, 7.669], [9.518, 9.413, 24.004], [0.925, 7.997, 20.82], [7.532, 7.764, 16.631], [0.131, 0.663, 23.724], [6.849, 7.663, 25.094], [5.698, 2.413, 25.534], [4.258, 2.411, 24.014], [2.89, 9.405, 25.476], [9.176, 9.404, 21.827], [0.446, 5.914, 25.54], [4.952, 3.866, 20.217], [5.698, 5.916, 25.534], [0.935, 0.356, 20.904], [6.904, 2.433, 21.124], [6.85, 4.164, 25.1], [2.889, 5.908, 25.488], [6.616, 9.248, 21.397], [0.131, 4.162, 23.727], [9.515, 2.414, 24.006], [2.851, 7.535, 21.404], [2.853, 0.662, 23.529], [5.378, 4.161, 23.718], [2.89, 2.404, 25.493], [3.574, 9.439, 21.743], [9.517, 5.914, 24.002], [4.05, 2.375, 22.005], [0.446, 2.411, 25.544], [3.303, 7.433, 19.386], [8.608, 2.924, 16.803], [10.445, 3.936, 15.105], [9.256, 2.363, 21.922], [1.39, 0.756, 17.348], [0.104, 6.068, 20.255], [9.355, 5.99, 21.869], [9.338, 7.579, 17.421], [5.38, 7.66, 23.708], [4.261, 5.909, 24.013], [2.856, 7.649, 23.528], [8.137, 2.417, 25.472], [10.269, 9.47, 20.03], [7.337, 4.624, 19.31], [1.704, 5.666, 21.278], [1.598, 7.659, 25.113], [1.596, 4.158, 25.12], [8.106, 4.163, 23.515], [2.575, 1.471, 19.105], [7.756, 7.61, 21.443], [8.106, 0.667, 23.514], [6.847, 0.664, 25.097], [9.791, 4.168, 20.079], [2.979, 0.84, 21.255], [8.137, 9.414, 25.464], [3.21, 4.204, 21.323], [2.085, 2.594, 16.814], [7.573, 0.452, 21.519], [2.854, 4.151, 23.536], [0.447, 9.411, 25.541], [4.263, 9.41, 24.006], [9.578, 9.517, 17.964], [1.598, 0.659, 25.115], [8.994, 7.553, 19.698], [0.134, 7.664, 23.719], [8.01, 4.255, 21.341], [5.698, 9.413, 25.527], [8.138, 5.917, 25.466], [1.733, 2.733, 21.378], [8.108, 7.661, 23.512], [8.658, 0.484, 19.85], [4.085, 5.988, 21.916], [5.376, 0.663, 23.712], [0.101, 2.266, 20.477], [8.597, 0.975, 17.765], [5.713, 8.889, 18.225], [6.862, 5.878, 21.483], [2.557, 4.192, 19.229], [10.477, 1.601, 18.553], [0.776, 8.806, 14.716], [10.027, 2.344, 14.75], [2.827, 7.988, 16.697], [6.325, 9.016, 16.773], [3.547, 9.842, 15.346], [0.699, 1.782, 13.686], [10.205, 9.36, 13.708], [1.507, 10.097, 15.643], [8.898, 5.501, 17.398], [7.122, 2.312, 18.499], [1.58, 9.506, 18.564], [4.959, 1.012, 20.079], [10.08, 1.085, 16.154], [7.716, 4.214, 17.638], [3.537, 0.237, 16.713], [8.546, 2.31, 13.954], [6.396, 4.612, 16.716], [5.696, 2.455, 19.671], [4.681, 2.751, 17.981], [0.704, 6.846, 18.323], [7.209, 0.0, 16.695], [0.605, 5.364, 12.313], [3.035, 2.915, 18.213], [2.188, 7.896, 18.192], [10.004, 9.966, 10.032], [5.011, 8.946, 15.459]]}, "structure_after_r2SCAN": {"cell_angstrom": [10.5, 10.5, 31.0], "elements": "O O O O O Si Si O Si Si Si O Si Si O O O Si O Si Si O O Si Si Si O O O O O Si O O O O O O O O Si O O O Si O O O O O O O O Si O O O Si Si O Si Si Si O Si O Si O O O O O Hf O O O Hf O Hf O O O O O O O Hf O O O Hf Hf O O O O Hf O O O O O O Hf Hf O Hf O Hf O O Hf O O Hf Hf O O Hf O Hf O Hf O Hf O Hf O O Hf O Hf O O Hf O O O O O O O Hf Hf O O O O V Tc O V V O O O O O O O O Tc O O O V O O O O V V O O", "tags": "101011000000111100101101001100010011001110100001010111001011010010110110211222221212112212212221212111111112222111222112211211122212121221211211111111111111111111111111111111", "positions_angstrom": [[10.043, 7.431, 10.935], [6.463, 9.793, 5.456], [10.929, 8.832, 15.979], [7.145, 3.904, 5.837], [5.881, 5.306, 12.652], [9.359, 0.785, 9.234], [5.062, 9.721, 6.294], [4.737, 3.018, 6.38], [2.286, 0.317, 6.374], [1.471, 7.931, 7.643], [6.609, 5.971, 8.73], [3.157, 4.156, 8.11], [2.241, 5.536, 11.966], [9.774, 5.924, 11.502], [1.295, 8.152, 9.216], [3.31, 4.531, 12.684], [5.326, 6.929, 8.355], [5.747, 4.28, 6.572], [2.508, 9.064, 13.9], [3.699, 2.698, 7.57], [0.399, 8.716, 10.421], [4.887, 3.668, 10.794], [3.79, 0.089, 5.738], [4.863, 4.094, 12.367], [8.681, 3.822, 6.405], [6.807, 9.943, 8.724], [8.433, 6.068, 12.41], [4.161, 8.991, 11.718], [4.597, 8.189, 6.185], [6.177, 4.528, 8.123], [0.676, 4.201, 8.749], [4.015, 2.389, 10.288], [8.748, 3.639, 8.025], [8.982, 10.395, 5.517], [2.678, 7.0, 12.419], [6.801, 6.045, 10.316], [1.889, 9.407, 7.086], [8.011, 6.479, 8.009], [9.757, 2.198, 9.944], [7.724, 0.711, 9.203], [2.145, 4.2, 9.364], [4.516, 2.015, 8.789], [5.365, 2.735, 13.136], [9.978, 0.842, 7.734], [9.97, 1.032, 6.118], [5.452, 10.163, 7.834], [8.366, 7.775, 5.694], [2.445, 2.829, 10.197], [2.732, 6.909, 7.391], [1.475, 9.2, 11.53], [0.962, 0.732, 5.51], [4.188, 0.681, 14.106], [4.12, 1.238, 11.409], [2.729, 8.593, 12.346], [9.45, 2.54, 5.758], [2.49, 1.681, 7.248], [6.488, 7.851, 12.26], [7.912, 9.303, 6.035], [5.78, 9.158, 11.621], [6.317, 9.236, 10.092], [9.066, 6.73, 6.749], [6.905, 6.32, 11.911], [4.341, 6.862, 7.046], [4.889, 5.607, 6.14], [4.989, 1.184, 12.788], [9.337, 5.275, 6.067], [9.738, 3.692, 9.299], [6.117, 10.541, 12.45], [0.046, 7.358, 7.079], [2.4, 5.449, 10.346], [9.351, 4.811, 10.394], [7.828, 9.237, 7.669], [10.247, 10.68, 24.241], [1.708, 9.234, 21.054], [8.163, 8.914, 17.229], [0.86, 1.93, 23.962], [7.579, 8.929, 25.332], [6.427, 3.68, 25.771], [4.988, 3.678, 24.252], [3.619, 10.671, 25.714], [9.964, 10.674, 22.066], [1.175, 7.18, 25.777], [5.664, 5.119, 20.437], [6.428, 7.183, 25.771], [1.734, 1.6, 21.098], [7.661, 3.708, 21.353], [7.579, 5.43, 25.337], [3.618, 7.174, 25.725], [7.437, 10.576, 21.579], [0.861, 5.428, 23.965], [10.244, 3.68, 24.244], [3.612, 8.787, 21.649], [3.582, 1.928, 23.766], [6.108, 5.428, 23.956], [3.619, 3.67, 25.73], [4.326, 10.696, 21.972], [10.246, 7.18, 24.24], [4.777, 3.634, 22.236], [1.176, 3.677, 25.781], [4.074, 8.647, 19.618], [9.397, 4.14, 17.003], [11.263, 4.923, 15.126], [10.019, 3.585, 22.15], [2.163, 1.919, 17.459], [0.845, 7.293, 20.499], [10.117, 7.252, 22.109], [10.042, 8.798, 17.732], [6.109, 8.926, 23.946], [4.99, 7.176, 24.251], [3.585, 8.916, 23.766], [8.866, 3.684, 25.709], [11.054, 10.711, 20.283], [8.008, 5.826, 19.545], [2.451, 6.903, 21.489], [2.327, 8.925, 25.351], [2.326, 5.425, 25.357], [8.835, 5.43, 23.752], [3.399, 2.64, 19.26], [8.522, 8.903, 21.686], [8.835, 1.934, 23.752], [7.576, 1.93, 25.335], [10.504, 5.403, 20.308], [3.746, 2.098, 21.467], [8.866, 10.68, 25.702], [3.941, 5.441, 21.54], [2.885, 3.744, 16.974], [8.4, 1.782, 21.745], [3.583, 5.418, 23.773], [1.176, 10.678, 25.778], [4.992, 10.676, 24.243], [10.387, 10.747, 18.24], [2.328, 1.926, 25.353], [9.787, 8.811, 19.97], [0.863, 8.93, 23.957], [8.742, 5.521, 21.572], [6.428, 10.68, 25.765], [8.867, 7.184, 25.704], [2.468, 3.966, 21.55], [8.837, 8.928, 23.75], [9.544, 1.831, 20.097], [4.815, 7.231, 22.15], [6.106, 1.93, 23.95], [0.832, 3.489, 20.653], [9.411, 2.222, 17.979], [6.282, 10.264, 18.588], [7.635, 7.165, 21.69], [3.287, 5.36, 19.406], [11.327, 2.83, 18.703], [1.261, 9.864, 14.868], [10.798, 3.345, 14.79], [3.661, 9.175, 16.9], [7.044, 10.24, 17.198], [4.219, 10.637, 15.815], [1.418, 2.697, 13.72], [10.682, 10.598, 13.986], [2.203, 11.003, 15.875], [9.742, 6.7, 17.805], [7.959, 3.549, 18.729], [2.405, 10.711, 18.771], [5.724, 2.328, 20.288], [10.857, 2.234, 16.308], [8.52, 5.412, 17.896], [4.3, 1.448, 16.819], [9.266, 3.326, 14.1], [7.272, 5.849, 16.901], [6.456, 3.752, 19.856], [5.483, 4.012, 18.182], [1.502, 8.099, 18.571], [7.99, 1.184, 17.036], [0.63, 5.374, 12.255], [3.808, 4.096, 18.39], [2.968, 9.107, 18.438], [9.964, 9.979, 10.003], [5.854, 10.016, 15.855]]}, "run_times": ["melt and quench of 2 cells with the learned potential PET-MAD, 64 runs (174 atoms): 2,580 to 5,944 s each on 4 vCPUs (AMD EPYC, Intel Xeon).", "r²SCAN relaxation, 127 runs (174 atoms): 127 to 1,290 s each on 16 vCPUs (AMD EPYC, Intel Xeon).", "HSE06 single point, 4 runs (174 atoms): 1,443 to 2,003 s each on 16 vCPUs (Intel Xeon)."]}